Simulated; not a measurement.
{"formula": "Li4Ca2MgSi2N6", "space_group": "C2/m", "property": "point defect", "of": {"defect": "Mg vacancy"}, "method": {"name": "HSE06 supercell at one k-point, with the atoms held where r²SCAN left them after a search in PBEsol, and corrected for its size", "program": "VASP 6.6.1, with our DFT code for the band gap and the permittivities, and pydefect 0.10.1 for the correction", "known_error": "This sort of defect wasn't checked systematically, but donors' levels deeper than 0.1 eV were 0.3 eV from measured ones on average, and anion vacancies' 0.5 eV; it binds localised holes less deeply than our study in r²SCAN, by up to 2 eV in the widest gaps."}, "notes": ["Charges from +2 to −2 were calculated, in a supercell of 90 atoms whose images lie 9.8 Å apart. There, at one mean-value k-point, away from Γ, VASP relaxed 18 defect structures with PBEsol, and then, with r²SCAN, the best at each charge that the defect held. A relaxation stops, often at its first step in the second functional, once it is predicted to gain under 4 meV more in the first or 8 meV in the second, and that gain is counted. One that runs out of steps may have up to 50 meV left. The size correction (after Kumagai and Oba) uses a static permittivity of 10 to 31 by axis.", "VASP then ran HSE06 on six of the defect's structures and on the perfect cell, with the atoms held. Those are the states that were stable in r²SCAN or might become so, and the hybrid hasn't tested any other charge. The valence-band top is the perfect cell's highest level, moved by r²SCAN's step from its k-point to the true top, and the gap of 4.6 eV is HSE06's by our DFT code.", "At a charge of 0 or above, the vacancy's holes can bond the anions around it in many ways. So further starting structures brought those anions together, or moved one towards the empty site. The most promising new structures, if any, were also relaxed in r²SCAN, and count where it finds them clearly lower. A still lower one isn't ruled out.", "Only the nearest neighbours are listed, so longer bonds may be left out.", "The remaining notes are on the crystal's structure and ground state.", "The gap in r²SCAN is typically 20 to 30% too narrow, by our tests."], "caution": "Some of these results are doubtful; see the notes after them.", "values": {"host_band_gap_eV": 4.59, "stable_charges": [2, -1, -2], "transition_levels": [{"charges": "+2/-1", "above_valence_band_eV": 0.34, "below_conduction_band_eV": 4.24}, {"charges": "-1/-2", "above_valence_band_eV": 1.27, "below_conduction_band_eV": 3.32}]}, "structure": {"cell": {"a": 5.876, "b": 9.774, "c": 5.597, "beta": 94.88}, "sites": [["Li", "8j", 0.1611, 0.1711, 0.6244], ["Ca", "4g", 0, 0.3221, 0], ["Mg", "2a", 0, 0, 0], ["Si", "4i", 0.3213, 0, 0.3674], ["N", "4i", 0.378, 0, 0.6873], ["N", "8j", 0.1776, 0.1442, 0.2521]], "relaxed_in": "r²SCAN", "starting_structure": "a calculated one from the Materials Project"}, "ground_state": {"method": "r²SCAN", "program": "our DFT code", "energy_above_hull_meV_per_atom": 0, "magnetic_order": "none"}, "notes_on_the_results": {"notes": ["As the Fermi level rises through the gap, the defect's charge goes from +2 to −1, then −2. (+2/−1) lies 0.34 eV above the valence-band top and 4.24 eV below the conduction-band bottom. It takes more than one electron at once (negative U), and there the charge +1 lies 0.23 eV higher and 0 lies 0.17 eV higher. (−1/−2) lies 1.27 eV above the valence-band top and 3.32 eV below the conduction-band bottom.", "Counting from the valence-band top, the study from r²SCAN's energies, in the same gap, has (0/−1) unsettled at 0.63 eV; (−1/−2) at 1.57 eV. That study's energy at a charge of −1 isn't plain r²SCAN's, whose self-interaction tends to spread a carrier. The trapped hole's energy is taken from its orbital, as calculated in the same structure without that carrier.", "At a charge of −2, its 4 nearest N (at first 2.19 Å away) move about 0.15 Å outwards, and its 2 nearest Si (at first 2.67 Å away) move about 0.05 Å inwards. At a charge of −1, with one unpaired electron and 73% of the atoms' spin on two N, its 4 nearest N (at first 2.19 Å away) move about 0.15 Å outwards, and its 2 nearest Si (at first 2.67 Å away) move by under 0.05 Å on average. At a charge of +2, one N atom nearby moves 2.1 Å, into the empty site, and then has 1 N at 1.28 Å.", "At a charge of +1, HSE06 leaves a force of 0.9 eV/Å, net of any in the perfect cell, on an atom of a localised state that misses being stable by 0.23 eV, so that state might gain up to some tenths of an eV by relaxing. With self-interaction taken out, the study in r²SCAN traps a hole 1.57 eV from the valence-band top, at a charge of −1. Methods can differ by half an eV or more on such a carrier, even on one structure.", "HSE06 often makes so wide a gap too narrow, by a few tenths of an eV or, in the widest, by over 2 eV, so levels may lie further from one edge or both than is given, and one just inside the true gap may be missed."]}, "run_times": {"this_property": ["Our DFT code, r²SCAN single point (15 atoms, 60 k-points): 8 s on 4 vCPUs (AMD EPYC).", "Our DFT code, HSE06 single point with band energies (15 atoms, 36 k-points, bands at 5 k-points): 34 s on 16 vCPUs (AMD EPYC).", "Our DFT code, r²SCAN single point with band energies (15 atoms, 126 k-points, bands at 4 k-points): 12 s on 4 vCPUs (AMD EPYC).", "Our DFT code, r²SCAN DFPT Γ-point phonons, permittivity and Born charges with their ground state (15 atoms, 60 k-points, further k-points of its own for the field's response): 26 s on 16 vCPUs (AMD EPYC).", "Our DFT code, r²SCAN DFPT Γ-point phonons with their ground state (15 atoms, 240 k-points): 39 s on 16 vCPUs (AMD EPYC).", "pydefect, finite-size charge corrections, 26 runs: 2 to 6 s each on 4 vCPUs, summing to 64 s.", "Its runs, timed or not, include those on the perfect crystal, and the semilocal search for the defect's structures."]}}